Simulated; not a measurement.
{"formula": "TlNpSbO6", "space_group": "Imma", "property": "band gap", "method": {"name": "HSE06, without phonons or spin–orbit coupling", "program": "dft", "known_error": "We have no test on such magnets, and in our tests on four magnetic dioxides of actinides HSE06 missed the measured gap by 0.3 eV on average."}, "notes": ["Spin–orbit coupling, which is left out, splits a partly filled f shell, and may change this gap markedly.", "Coordinates of k are in the reciprocal axes of the conventional cell.", "The remaining notes are on the crystal's structure and ground state.", "A partly filled 5f shell has several states in r²SCAN, and a calculation can end in one that is up to 0.1 eV per atom above the lowest, with another gap and another ranking of the magnetic orders.", "The ground state's moments on neptunium are the spins alone, without the orbital moments that spin–orbit coupling brings. The real moments on neptunium, and their order, may be quite different, or they may vanish.", "r²SCAN puts the filled 5f levels of neptunium too high and the empty ones too low, so the real gap may be much wider than r²SCAN's, as it was by 1.5 to 2 eV in our tests of three dioxides.", "r²SCAN can choose the wrong magnetic order, or give one to a crystal that really has none."], "values": {"band_gap_eV": 2.95, "gap_type": "indirect", "valence_top_at": "zone-boundary point k = (0, 0.5, 0.5)", "conduction_bottom_at": "zone-boundary point k = (0, 0, 1)", "least_direct_gap_eV": 3.03, "least_direct_gap_at": "zone-boundary point k = (0, 0, 1)", "band_gap_with_spin_orbit_eV": null}, "structure": {"cell": {"a": 7.316, "b": 7.82, "c": 10.698}, "sites": [["Tl", "4e", 0, 0.25, 0.5658], ["Np", "4a", 0, 0, 0], ["Sb", "4c", 0.25, 0.25, 0.25], ["O", "4e", 0, 0.25, 0.3173], ["O", "4e", 0, 0.25, 0.934], ["O", "16j", 0.1981, 0.07, 0.1242]], "relaxed_in": "r²SCAN", "starting_structure": "a calculated one from the Alexandria database"}, "ground_state": {"method": "r²SCAN", "program": "dft", "energy_above_hull_meV_per_atom": 12, "band_gap_eV": 1.67, "band_gap_with_spin_orbit_eV": 1.52, "magnetic_order": "antiferromagnetic"}, "notes_on_the_results": {"notes": ["HSE06 with spin–orbit coupling isn't set up here for magnets. The change that the coupling makes in r²SCAN would leave a gap of 2.80 eV, but what it does to this partly filled shell there needn't hold in HSE06."]}, "run_times": {"this_property": ["HSE06 single point with band energies, 2 runs (18 atoms, 3×3×3 k-mesh, spin-polarised): 5.2 min (bands at 5 k-points) and 6.1 min (bands at 4 k-points) on 16 vCPUs (Intel Xeon).", "PBEsol+U single point, 2 runs (18 atoms, 2×2×2 k-mesh, spin-polarised): 23 to 24 s each on 4 vCPUs (Intel Xeon).", "PBEsol+U search for the lowest filling of the orbitals (18 atoms, 2×2×2 k-mesh, spin-polarised, light settings): 22 s on 4 vCPUs (Intel Xeon).", "Together these used 3.1 vCPU-hours."]}}